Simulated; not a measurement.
{"material": "amorphous Si₅₃Al₄₇ oxide", "nominal_atomic_percent": {"Al": 17.0, "O": 63.83, "Si": 19.17}, "how_its_cells_were_made": "The learned potential PET-MAD-S 1.6 cooled 6 melts of about 100 atoms (starting temperature 3700 to 4500 K) at 81 to 99 K/ps, with its pressure corrected to DFT's, to 45% of their starting temperature, and then to 300 K in a few ps. VASP, in r²SCAN+rVV10 without spin, then relaxed each glass's atoms and volume at 0 K. Springs kept the hot anions from pairing. So fast a quench leaves more disorder than a real glass has, and the composition may really crystallise or unmix.", "cell": "Number 5 of 6. One cell's values scatter about the glass's.", "atoms_in_the_cell": {"Al": 16, "O": 62, "Si": 19}, "structure": {"method": "A learned potential's quench, last relaxed in r²SCAN+rVV10 by our DFT code.", "cubic_cell_side_angstrom": 10.726, "positions_angstrom": {"Al": [[4.71, 5.02, 4.74], [7.14, 9.0, 8.47], [3.54, 1.29, 2.77], [5.13, 8.56, 0.04], [1.15, 7.75, 3.93], [10.51, 3.61, 7.54], [8.55, 4.66, 10.01], [9.97, 8.75, 1.96], [6.49, 7.71, 5.13], [7.56, 10.67, 5.87], [5.95, 9.75, 3.25], [9.61, 0.12, 8.25], [8.8, 0.78, 2.96], [1.76, 0.58, 6.87], [2.25, 7.73, 0.96], [9.81, 6.66, 8.37]], "O": [[8.85, 6.13, 0.18], [3.75, 7.9, 7.4], [8.17, 10.08, 7.42], [10.15, 7.39, 3.11], [2.66, 10.7, 5.44], [3.02, 2.51, 3.86], [1.86, 2.27, 6.38], [8.41, 7.74, 9.01], [6.92, 4.51, 9.63], [4.11, 7.56, 1.11], [8.33, 0.82, 0.91], [4.54, 3.62, 9.98], [9.01, 2.48, 2.93], [8.94, 3.35, 0.48], [0.81, 9.38, 4.2], [7.5, 10.35, 2.64], [1.65, 6.13, 1.05], [0.54, 2.31, 8.49], [6.42, 7.4, 10.59], [0.07, 1.61, 0.25], [9.51, 4.83, 8.56], [9.68, 2.71, 6.26], [2.85, 3.8, 1.3], [2.6, 1.92, 10.21], [5.24, 6.47, 5.67], [0.4, 7.33, 9.24], [0.29, 4.09, 2.08], [9.98, 6.99, 6.7], [8.88, 0.53, 4.82], [2.64, 10.37, 8.06], [10.68, 9.94, 9.28], [8.87, 1.48, 9.13], [10.19, 10.47, 2.47], [4.35, 1.92, 5.92], [1.48, 6.72, 5.21], [10.01, 5.36, 4.73], [6.75, 9.45, 4.92], [2.56, 7.8, 2.85], [4.87, 10.17, 6.68], [7.32, 9.94, 9.98], [3.39, 4.39, 5.65], [0.96, 4.02, 10.32], [4.99, 5.71, 8.3], [5.74, 3.29, 7.64], [7.78, 6.91, 4.31], [0.79, 4.81, 6.86], [0.45, 1.31, 4.29], [10.68, 0.35, 6.75], [0.55, 8.57, 0.85], [5.78, 9.72, 1.27], [6.42, 7.87, 7.19], [2.16, 0.27, 2.47], [4.45, 1.79, 1.37], [5.25, 8.13, 3.52], [4.73, 0.24, 3.88], [8.44, 8.64, 1.02], [5.96, 3.82, 5.0], [6.78, 1.44, 6.03], [2.44, 8.66, 10.16], [8.64, 5.1, 2.59], [4.36, 5.72, 3.19], [5.04, 9.26, 9.12]], "Si": [[0.25, 5.97, 5.93], [3.7, 2.79, 0.35], [4.2, 0.29, 5.47], [7.39, 10.12, 0.87], [3.94, 9.45, 7.9], [1.46, 4.58, 1.04], [5.04, 6.92, 7.26], [1.1, 2.43, 9.97], [5.55, 4.28, 8.9], [2.94, 2.89, 5.4], [8.01, 7.43, 10.59], [0.82, 8.72, 9.88], [9.22, 1.75, 10.65], [10.13, 1.38, 5.52], [5.86, 2.72, 6.15], [4.13, 7.22, 2.74], [9.44, 3.78, 2.13], [0.89, 0.02, 3.39], [9.08, 6.19, 3.73]]}}, "density": {"method": "The volume that VASP's r²SCAN+rVV10 gave after the learned potential's quench.", "known_error": "It was 4% from the measured density (root mean square) in 45 oxide glasses and dense films.", "g_per_cm3": 2.63}, "thermal_conductivity": {"method": "Calculated by the harmonic theory of Allen and Feldman, in r²SCAN+rVV10 without spin, by our plane-wave PAW DFT code. That relaxed the cell's atoms again at its volume, to 0.003 eV/Å, and found its force constants by perturbation theory, at 500 eV and Γ. They were interpolated to 4×4×4 wavevectors, with the long-ranged forces of the Born charges. A mode's diffusivity sums its couplings to the others by the heat flux, and we gave that sum's delta function a Gaussian's standard deviation of 1.6 meV, which is four spacings of the lower half of the modes. The modes have Bose–Einstein statistics, and the structure is frozen at every temperature. Anharmonicity, the long free paths of sound waves, any electrons' heat and a film's interfaces are left out.", "known_error": "It usually reads low, and it failed its check on films. For about 55 bulk oxide glasses at room temperature, it gave a median 0.8 of the measured value, and 0.65 to 1.1 for eight in ten. About a quarter of those were measured as diffusivities, which we multiplied by our own heat capacities. For 19 oxide and nitride films the median was 0.8 too, but that range was 0.5 to 1.6, and it predicted the changes between one laboratory's films no better than assuming none. In–Zn and In–Ga–Zn oxides read 0.45 to 0.75, and no oxide of Hf or Zr could be checked. Other temperatures are nearly unchecked, and the cold values can be much lower still, as Si₃N₄'s was at 100 K.", "at_300_k_w_per_m_k": 1.02, "along_x_y_and_z_at_300_k_w_per_m_k": [0.929, 1.05, 1.07], "by_temperature_w_per_m_k": {"100 K": 0.453, "150 K": 0.665, "200 K": 0.819, "250 K": 0.933, "300 K": 1.02, "400 K": 1.13, "500 K": 1.2, "600 K": 1.24}}, "dielectric_response": {"method": "Perturbation theory in r²SCAN+rVV10 by our DFT code, on a shifted 2×2×2 mesh, with the ions' part from the harmonic modes at Γ. One soft mode can dominate that part in a cell.", "known_error": "These weren't themselves checked against measurements. In 356 oxide cells both constants were a median 2% above those of a method in VASP, whose static constant erred by about 25% against measured oxides. That one was 1.6 to 1.8 times too high for five of nine films with much La or Zr, and only 0.4 to 0.6 of the four highest measured constants, those of Nb₂O₅, SrTa₂O₆, LaLuO₃ and a bismuth borate.", "electronic_dielectric_constant": 2.44, "static_dielectric_constant": 5.97, "mean_born_charges_e": {"Al": 2.77, "O": -1.68, "Si": 3.14}}, "run_times": ["r²SCAN+rVV10 relaxation, perturbation theory with a field and Allen–Feldman sums in our DFT code (97 atoms): 381 s on 16 vCPUs (AMD EPYC)."]}